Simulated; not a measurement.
{"formula": "La5ScMg2", "space_group": "I4/mmm", "property": "relaxed structure and formation energy", "method": {"name": "r²SCAN", "program": "dft", "known_error": "On alloys and other crystals with few anions or none in our tests, it missed measured formation enthalpies by 0.05 eV per atom and volumes by 1.5% on average. Its competing phases and elements may have used any of our builds. Put on one zero, their energies agreed within 0.13 meV per atom in nine of ten, but about one magnetic run in fifty ended in another state."}, "notes": ["A learned potential took the relaxation's first steps, and DFT finished it. No distortion of lower symmetry was looked for, except any that an order of spins or orbitals brings, so the crystal may be unstable against one.", "The hull is built from a list of measured and predicted phases of these elements, in the same method. Most of those were relaxed by a learned potential and then loosely by DFT, which in a few left the potential's cell as it was.", "In our tests the cohesive energies of 22 transition metals missed by 0.4 eV per atom on average, and a compound carries its elements' errors in proportion.", "The states at the Fermi level are averaged over about 0.1 eV.", "A label such as La1 counts that element's sites, in the structure's order.", "The formation energy is relative to double hcp La, hcp Sc (ferromagnetic in r²SCAN, unlike the real metal; the moments lower that metal by about 40 meV per Sc atom) and hcp Mg.", "Our list of phases has no other structure of this formula, so none was compared."], "caution": "Some of these results are doubtful; see the notes after them.", "values": {"formation_energy_eV_per_atom": 0.022, "energy_above_hull_meV_per_atom": 94, "cohesive_energy_eV_per_atom": 3.37, "band_gap_eV": 0.0, "states_at_fermi_level_per_eV_per_atom": 1.19, "unenhanced_sommerfeld_coefficient_mJ_per_K2_per_mol_of_atoms": 2.81, "density_g_per_cm3": 4.99, "volume_Å3_per_atom": 32.78, "magnetic_order": "antiferromagnetic", "kind_of_order_is_decided_in_this_method": false, "net_moment_μB_per_formula_unit": 0.0, "dimensions_of_bonding": 3, "is_polar": false, "nearest_neighbours_Å": {"La–La": 3.49, "La–Mg": 3.49, "La–Sc": 3.49}, "neighbours": {"La1": "8 La at 3.49 Å, 2 Sc at 3.91 Å and 4 Mg at 4.10 Å", "La2": "8 La (2 at 3.49, 2 at 3.91 and 4 at 4.10 Å), 2 Sc at 3.49 Å and 4 Mg at 3.49 Å", "Sc": "10 La (8 at 3.49 and 2 at 3.91 Å)", "Mg": "10 La (8 at 3.49 and 2 at 4.10 Å), 2 Mg at 3.91 Å and 2 Sc at 4.10 Å"}, "lowest_mixture_of_other_formulas": [{"formula": "La4Mg", "space_group": "I4/mmm", "share_of_atoms": 0.625, "formation_energy_eV_per_atom": -0.065, "structure_is_from": "the Materials Project"}, {"formula": "LaMg", "space_group": "Pm-3m", "share_of_atoms": 0.25, "formation_energy_eV_per_atom": -0.125, "structure_is_from": "the Materials Project"}, {"formula": "Sc", "share_of_atoms": 0.125}], "energy_above_that_mixture_meV_per_atom": 94}, "structure": {"cell": {"a": 8.191, "c": 7.817}, "sites": [["La", "2a", 0, 0, 0], ["La", "8f", 0.25, 0.25, 0.25], ["Sc", "2b", 0, 0, 0.5], ["Mg", "4c", 0, 0.5, 0]], "relaxed_in": "r²SCAN", "before_relaxation": {"source": "a calculated one from the Alexandria database", "space_group": "I4/mmm", "cell": {"a": 8.233, "c": 7.66}, "sites": [["La", "2a", 0, 0, 0], ["La", "8f", 0.25, 0.25, 0.25], ["Sc", "2b", 0, 0, 0.5], ["Mg", "4c", 0, 0.5, 0]]}}, "notes_on_the_results": {"notes": ["The magnetic order is undecided, since the lowest states are too close to rank with confidence. Only some starts reach its moments, and DFT often gives such a metal moments that the real one lacks, so this one's may not be real."]}, "run_times": {"relaxation_and_ground_state": ["The learned potential PET-MAD, first guess at the structure, which DFT may not use (8 atoms): 14 s on 4 vCPUs (AMD EPYC).", "r²SCAN single point, 19 runs: from 6 s (8 atoms, 5×5×5 k-mesh, light settings) to 83 s (16 atoms, 72 k-points, spin-polarised, light settings) on 4 vCPUs (AMD EPYC), summing to 7.3 min.", "r²SCAN single point, 2 runs (16 atoms, spin-polarised): 33 s (180 k-points) and 34 s (108 k-points, light settings) on 16 vCPUs (AMD EPYC).", "r²SCAN relaxation, 2 runs (8 atoms, 192 k-points, spin-polarised, 4 steps): 14 to 22 s each on 16 vCPUs.", "r²SCAN single point with band energies (16 atoms, 180 k-points, bands at 54 k-points, spin-polarised): 63 s on 16 vCPUs (AMD EPYC).", "Together these used 74 vCPU-minutes."]}}